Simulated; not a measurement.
{"material": "amorphous SiO₂/largely crystalline HfO₂ with an oxide layer of 50% Ce and 50% Ga", "family": "dipole layers between amorphous silica and largely crystalline hafnia", "design": {"dopant": "Ce", "codopant": "Ga", "share": 50}, "added_cations_1e14_per_cm2": {"Ce": 3.63, "Ga": 3.63}, "method": "Learned potentials made this structure. NEP89 quenched the two films, and PET-MAD relaxed them, and then, with every mass set to 25 u, melted the middle of the stack at 5000 K, held it at 3200 K for 4.5 ps, cooled it to 1400 K in 9 ps and then to 100 K, and relaxed it. r²SCAN at 500 eV (PAW, Γ point, dipole correction) then relaxed it for up to 12 steps, towards 0.12 eV/Å. Atoms tagged 0 stayed where the potentials put them, and those tagged 2 moved as one body. The undoped stacks' and crystalline oxides' values were calculated beforehand in the DFT code, with the same PAW files. A threshold shift is the vacuum step of a blank, which is the same stack with a layer of HfO₂, less this stack's.", "check_against_measurements": "This method missed its check: for six elements, differences between mean shifts were 0.32 V off, where 0.25 was allowed and predicting no change gives 0.44. That supports a large change's direction, and not its size. The other quantities are unchecked. No measured shift was compared for Ce. No measured shift was compared for Ga.", "limits": "There is no silicon channel, gate metal or fixed charge, and the layer was put at the interface by hand. The potentials have no explicit long-range electrostatics. PET-MAD's energies favour large dipoles more than r²SCAN's do, so it probably exaggerates differences between layers. The slab's free faces can set its gap. The melt's height is fixed by an assumed volume for each oxide, which the added thickness mostly repeats.", "note": "This is one small glass. Its step scatters from glass to glass by 0.6 to 1.2 V, depending on the layer, so only the mean of many is a prediction. A state's shares are as the DFT code divides it among the atoms, and another division would give other shares.", "zero_of_the_shifts": "The blank only adds HfO₂ to HfO₂, which should shift nothing, yet its vacuum step lies 0.26 ± 0.05 V from that of the stack with no layer, for an unknown cause. So the zero of these shifts is unsure by about that much, and those from the blank were mostly more negative than the measured ones. This layer's mean shift is negative from the blank and positive from the stack with no layer, so the calculation doesn't show which way it moves a threshold.", "threshold_shift_of_all_cells_V": {"mean": -0.253, "standard_error": 0.059, "cells": 126, "mean_from_the_stack_with_no_layer": 0.024}, "r2SCAN": {"vacuum_step_hafnia_less_silica_eV": -1.164, "slab_gap_eV": 1.575, "highest_filled_state_shares": {"Si": 0.01, "O": 0.93, "Hf": 0.01, "Ce": 0.04, "Ga": 0.01}, "lowest_empty_state_shares": {"Si": 0.0, "O": 0.04, "Hf": 0.0, "Ce": 0.96, "Ga": 0.0}, "threshold_shift_V": -0.364, "largest_force_left_eV_per_angstrom": 0.087, "dopants": {"Ce": {"effective_coordination_number": 4.65, "oxygen_bond_angstrom": 2.185, "share_of_its_oxygens_on_Si": 0.21, "share_of_its_oxygens_on_Hf": 0.74}, "Ga": {"effective_coordination_number": 3.92, "oxygen_bond_angstrom": 1.855, "share_of_its_oxygens_on_Si": 0.29, "share_of_its_oxygens_on_Hf": 0.5}}, "Si_O_Si_bridges": 41, "oxygens_on_one_Si": 14, "O_O_bonds": 0}, "structure_from_the_learned_potentials": {"cell_angstrom": [10.5, 10.5, 29.0], "elements": "Si O O O O O O O O O Si O Si O O Si Si Si O O O O Si O O O O O Si O O Si O O O Si Si O O O O O O O O Si O Si O O Si Si Si O Si Si Si Si O O Si O O Si O O O Si O O Si O O O Hf Hf Hf O O Hf Hf O O O O Hf O O O Hf O O Hf O O O Hf O O Hf Hf Hf O Hf O O O O Hf O Hf O O O Hf Hf O O O O Hf O Hf O Hf O O O O Hf O O O O O O O Hf O O O O Hf Hf Ce Ce O O Ga Ga O O Ce O O O Ce O O O O O O Ga Ga O", "tags": "1011111110001011000010010010010011111100010010001011111110001100110001112112111111112222111212121212212112212222211121222121221212221121112112221111111111111111111111", "positions_angstrom": [[7.687, 4.274, 12.668], [1.604, 3.578, 8.57], [9.038, 1.641, 9.573], [10.43, 3.448, 10.792], [9.843, 6.791, 11.746], [8.082, 9.807, 9.888], [6.952, 0.469, 12.208], [4.023, 6.386, 10.726], [5.528, 9.656, 10.524], [5.848, 6.997, 8.932], [1.526, 3.075, 7.037], [8.261, 9.441, 5.305], [9.266, 2.298, 11.039], [1.726, 1.472, 6.971], [7.502, 8.317, 11.798], [9.286, 9.314, 15.011], [8.939, 3.014, 5.952], [4.393, 4.19, 6.979], [9.164, 0.213, 7.428], [5.529, 4.785, 5.92], [3.864, 1.314, 9.985], [5.599, 0.946, 6.134], [9.341, 0.075, 5.811], [1.276, 2.716, 13.741], [7.541, 5.536, 7.49], [2.897, 3.779, 6.373], [1.86, 0.841, 11.673], [0.413, 10.182, 5.549], [8.28, 0.438, 8.749], [4.145, 2.802, 14.852], [4.138, 5.215, 8.211], [7.196, 8.347, 5.938], [1.176, 5.511, 10.212], [7.45, 5.752, 12.042], [9.692, 1.406, 12.264], [7.594, 1.109, 16.316], [2.103, 8.602, 9.017], [4.115, 7.925, 13.02], [1.435, 9.415, 7.789], [3.192, 10.084, 5.901], [8.231, 4.339, 5.248], [2.09, 0.303, 14.396], [5.116, 2.912, 7.674], [6.744, 0.899, 8.464], [8.319, 6.776, 9.726], [7.1, 5.345, 5.93], [7.702, 2.66, 6.975], [7.386, 6.855, 8.434], [2.985, 9.406, 10.084], [7.171, 6.848, 5.25], [1.313, 3.91, 10.091], [4.299, 6.53, 9.123], [3.078, 1.817, 11.34], [7.97, 3.212, 11.474], [4.295, 10.288, 9.716], [8.248, 6.965, 11.344], [7.026, 9.748, 11.161], [1.708, 10.411, 6.533], [7.702, 8.119, 7.467], [9.097, 1.572, 5.16], [3.496, 6.682, 12.252], [9.483, 4.032, 18.282], [4.488, 10.1, 8.13], [6.295, 1.896, 7.272], [0.84, 8.04, 9.873], [2.506, 3.354, 11.029], [5.653, 8.899, 5.955], [4.717, 10.113, 6.521], [10.487, 3.394, 6.462], [1.836, 6.906, 12.199], [0.768, 6.878, 10.965], [3.126, 7.462, 8.472], [4.714, 5.927, 23.84], [6.787, 4.288, 17.976], [4.806, 4.618, 14.625], [6.152, 9.43, 22.313], [10.225, 2.045, 18.482], [9.281, 0.202, 18.84], [1.029, 2.486, 20.146], [7.45, 0.799, 19.674], [2.5, 7.502, 19.701], [3.611, 10.015, 16.744], [6.387, 2.44, 20.196], [8.854, 5.824, 19.937], [2.272, 5.929, 23.789], [0.902, 2.429, 22.308], [9.964, 9.429, 23.84], [5.038, 0.68, 22.022], [1.475, 9.336, 20.098], [5.859, 1.585, 13.497], [1.26, 0.662, 18.23], [10.286, 7.679, 22.025], [5.124, 9.421, 17.796], [5.039, 7.678, 22.027], [5.337, 8.25, 15.965], [10.288, 4.18, 22.024], [0.24, 9.354, 18.194], [2.272, 2.429, 23.781], [8.129, 10.435, 15.379], [8.818, 4.177, 23.417], [6.155, 2.429, 22.318], [10.269, 6.046, 18.483], [9.964, 5.928, 23.84], [7.664, 7.547, 19.724], [4.257, 10.335, 19.359], [5.038, 4.178, 22.026], [2.314, 0.676, 21.826], [3.647, 5.656, 19.661], [0.903, 5.93, 22.314], [2.272, 9.432, 23.786], [3.566, 4.176, 23.414], [7.523, 2.432, 23.796], [7.566, 4.174, 21.833], [3.779, 5.123, 16.352], [7.801, 4.072, 19.719], [2.378, 4.111, 19.752], [7.566, 0.684, 21.833], [6.717, 0.504, 17.621], [7.565, 7.678, 21.832], [4.713, 9.428, 23.837], [3.566, 0.677, 23.412], [1.718, 2.65, 16.534], [6.152, 5.928, 22.316], [6.288, 3.796, 13.359], [3.567, 7.677, 23.415], [7.522, 9.432, 23.786], [6.738, 9.398, 20.088], [2.316, 4.18, 21.827], [1.105, 5.993, 20.247], [8.817, 7.678, 23.416], [9.966, 2.427, 23.837], [10.286, 0.678, 22.022], [6.358, 5.932, 20.126], [6.856, 2.198, 15.365], [4.713, 2.426, 23.84], [9.415, 7.997, 18.921], [4.161, 7.806, 18.576], [2.655, 0.84, 19.683], [7.523, 5.93, 23.789], [10.148, 9.669, 13.707], [8.844, 2.008, 16.897], [2.315, 7.678, 21.831], [0.903, 9.429, 22.312], [8.818, 0.678, 23.416], [0.696, 4.569, 13.282], [5.168, 5.845, 18.082], [10.273, 9.264, 16.313], [5.132, 0.059, 14.417], [2.484, 1.952, 15.045], [2.057, 4.427, 16.451], [1.304, 7.54, 18.101], [1.422, 4.782, 18.11], [8.293, 4.271, 16.213], [8.376, 7.958, 14.889], [8.897, 4.331, 13.772], [4.265, 1.913, 12.409], [3.664, 9.224, 14.778], [6.777, 7.578, 17.876], [6.408, 5.628, 15.607], [3.517, 2.608, 19.321], [9.086, 6.036, 16.794], [1.005, 5.196, 15.15], [3.616, 5.351, 13.21], [6.996, 7.43, 15.895], [0.661, 0.597, 13.055], [8.837, 2.323, 19.94]]}, "structure_after_r2SCAN": {"cell_angstrom": [10.5, 10.5, 29.0], "elements": "Si O O O O O O O O O Si O Si O O Si Si Si O O O O Si O O O O O Si O O Si O O O Si Si O O O O O O O O Si O Si O O Si Si Si O Si Si Si Si O O Si O O Si O O O Si O O Si O O O Hf Hf Hf O O Hf Hf O O O O Hf O O O Hf O O Hf O O O Hf O O Hf Hf Hf O Hf O O O O Hf O Hf O O O Hf Hf O O O O Hf O Hf O Hf O O O O Hf O O O O O O O Hf O O O O Hf Hf Ce Ce O O Ga Ga O O Ce O O O Ce O O O O O O Ga Ga O", "tags": "1011111110001011000010010010010011111100010010001011111110001100110001112112111111112222111212121212212112212222211121222121221212221121112112221111111111111111111111", "positions_angstrom": [[7.876, 4.228, 12.655], [1.604, 3.578, 8.57], [9.103, 1.559, 9.628], [10.568, 3.354, 10.839], [9.893, 6.804, 11.735], [8.082, 9.735, 9.813], [7.107, 0.429, 12.113], [4.048, 6.329, 10.701], [5.538, 9.62, 10.528], [5.848, 6.997, 8.932], [1.526, 3.075, 7.037], [8.261, 9.441, 5.305], [9.422, 2.191, 11.088], [1.726, 1.472, 6.971], [7.515, 8.259, 11.769], [9.615, 9.057, 14.818], [8.939, 3.014, 5.952], [4.393, 4.19, 6.979], [9.164, 0.213, 7.428], [5.529, 4.785, 5.92], [4.013, 1.36, 9.978], [5.599, 0.946, 6.134], [9.341, 0.075, 5.811], [1.735, 2.934, 13.708], [7.541, 5.536, 7.49], [2.897, 3.779, 6.373], [2.097, 0.937, 11.702], [0.413, 10.182, 5.549], [8.28, 0.438, 8.749], [4.375, 2.713, 14.898], [4.138, 5.215, 8.211], [7.196, 8.347, 5.938], [1.152, 5.502, 10.193], [7.563, 5.676, 12.008], [9.912, 1.304, 12.307], [7.968, 0.895, 16.135], [2.13, 8.637, 9.021], [4.201, 7.894, 12.948], [1.435, 9.415, 7.789], [3.192, 10.084, 5.901], [8.231, 4.339, 5.248], [2.186, 0.251, 14.371], [5.116, 2.912, 7.674], [6.744, 0.899, 8.464], [8.348, 6.752, 9.707], [7.1, 5.345, 5.93], [7.702, 2.66, 6.975], [7.386, 6.855, 8.434], [2.984, 9.481, 10.08], [7.171, 6.848, 5.25], [1.383, 3.912, 10.092], [4.311, 6.528, 9.109], [3.279, 1.943, 11.327], [8.13, 3.101, 11.53], [4.333, 10.308, 9.716], [8.305, 6.933, 11.324], [7.06, 9.682, 11.102], [1.708, 10.411, 6.533], [7.702, 8.119, 7.467], [9.097, 1.572, 5.16], [3.574, 6.638, 12.224], [9.842, 3.882, 18.036], [4.488, 10.1, 8.13], [6.295, 1.896, 7.272], [0.89, 8.057, 9.899], [2.651, 3.447, 10.971], [5.653, 8.899, 5.955], [4.717, 10.113, 6.521], [10.487, 3.394, 6.462], [1.905, 6.839, 12.182], [0.811, 6.876, 10.957], [3.153, 7.494, 8.491], [5.128, 5.742, 23.647], [7.124, 4.072, 17.809], [4.97, 4.537, 14.548], [6.567, 9.245, 22.12], [10.672, 1.902, 18.184], [9.704, 0.052, 18.592], [1.428, 2.289, 19.937], [7.912, 0.624, 19.49], [2.862, 7.325, 19.509], [3.994, 9.962, 16.686], [6.819, 2.251, 19.999], [9.234, 5.644, 19.765], [2.686, 5.744, 23.596], [1.316, 2.244, 22.115], [10.378, 9.243, 23.646], [5.452, 0.494, 21.829], [1.836, 9.156, 19.894], [6.05, 1.536, 13.417], [1.673, 0.46, 17.986], [10.701, 7.494, 21.832], [5.532, 9.259, 17.686], [5.453, 7.492, 21.833], [5.707, 8.244, 15.781], [10.702, 3.994, 21.831], [0.616, 9.175, 17.985], [2.686, 2.244, 23.588], [8.499, 10.211, 15.205], [9.232, 3.992, 23.224], [6.569, 2.243, 22.125], [10.612, 5.882, 18.302], [10.378, 5.743, 23.646], [8.043, 7.371, 19.542], [4.623, 10.078, 19.279], [5.452, 3.992, 21.832], [2.728, 0.491, 21.633], [4.023, 5.476, 19.493], [1.317, 5.744, 22.12], [2.686, 9.247, 23.593], [3.98, 3.991, 23.221], [7.937, 2.246, 23.602], [7.98, 3.989, 21.64], [3.988, 5.053, 16.265], [8.203, 3.875, 19.531], [2.771, 3.907, 19.576], [7.98, 0.499, 21.64], [7.126, 0.296, 17.459], [7.979, 7.493, 21.639], [5.127, 9.242, 23.644], [3.98, 0.492, 23.218], [1.781, 2.565, 16.422], [6.566, 5.742, 22.122], [6.519, 3.754, 13.413], [3.981, 7.492, 23.222], [7.937, 9.247, 23.593], [7.143, 9.226, 19.891], [2.73, 3.995, 21.634], [1.477, 5.839, 20.065], [9.231, 7.493, 23.223], [10.38, 2.242, 23.644], [10.701, 0.493, 21.828], [6.739, 5.755, 19.926], [7.155, 1.95, 15.214], [5.127, 2.241, 23.647], [9.788, 7.84, 18.75], [4.5, 7.612, 18.345], [3.033, 0.638, 19.477], [7.937, 5.744, 23.595], [10.454, 9.375, 13.479], [9.201, 1.836, 16.675], [2.729, 7.493, 21.638], [1.317, 9.244, 22.119], [9.232, 0.493, 23.223], [0.918, 4.636, 13.254], [5.526, 5.67, 17.939], [10.63, 9.006, 16.097], [5.17, 0.029, 14.171], [2.702, 1.874, 14.976], [2.275, 4.332, 16.31], [1.671, 7.354, 17.901], [1.763, 4.616, 18.006], [8.549, 4.117, 16.074], [8.683, 7.722, 14.685], [9.127, 4.317, 13.704], [4.497, 2.139, 12.344], [3.838, 9.118, 14.768], [7.094, 7.453, 17.716], [6.591, 5.517, 15.545], [3.89, 2.408, 19.088], [9.271, 5.914, 16.697], [1.184, 5.244, 15.154], [3.729, 5.321, 13.193], [7.298, 7.294, 15.746], [0.882, 0.382, 12.951], [9.276, 2.164, 19.694]]}, "run_times": ["melt and quench of 2 cells with the learned potential PET-MAD, 64 runs (166 atoms): 2,570 to 5,156 s each on 4 vCPUs (AMD EPYC, Intel Xeon).", "r²SCAN relaxation, 128 runs (166 atoms): 388 to 4,850 s each on 16 vCPUs (AMD EPYC, Intel Xeon).", "HSE06 single point, 4 runs (166 atoms): 879 to 1,239 s each on 16 vCPUs (AMD EPYC, Intel Xeon)."]}